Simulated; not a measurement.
{"formula": "MgFe3C", "space_group": "R-3m", "property": "magnetic moments under pressure", "method": {"name": "r²SCAN, from cells of slightly less and more volume with the shape and atoms relaxed, at 0 K", "program": "dft", "known_error": "In our tests of r²SCAN on three strongly magnetic metals, the net moment's fall with pressure was within 12% of the measured one in two of them, but three times too small in YFe₂, and in 29 crystals whose d ln m/d ln V was 1 or more, another meta-GGA found no magnetic order in half, and typically differed by a factor of two in the rest."}, "notes": ["The remaining notes are on the crystal's structure and ground state.", "r²SCAN puts the magnetic metals Cr, Fe and Co too low in energy beside many of their compounds, so one that has been made can seem unstable, most of all where that element is among its competing phases.", "r²SCAN can give a metal moments that are too large, or that the real one lacks, and can choose the wrong order."], "structure": {"cell": {"a": 5.391, "c": 7.082}, "sites": [["Mg", "3a", 0, 0, 0], ["Fe", "9e", 0.5, 0, 0], ["C", "3b", 0, 0, 0.5]], "relaxed_in": "r²SCAN", "starting_structure": "a calculated one, made by putting other elements into a structure from the Materials Project or the Crystallography Open Database and relaxing it with the learned potential PET-OMat"}, "values": {"log_moment_slope_with_log_volume": 0.86, "hydrostatic_bulk_modulus_GPa": 139}, "ground_state": {"method": "r²SCAN", "program": "dft", "energy_above_hull_meV_per_atom": 127, "magnetic_order": "antiferromagnetic"}, "notes_on_the_results": {"notes": ["With 2% less and more volume (steps of 0.02 in ln V), and the shape and atoms relaxed, in the same magnetic order, the pressure changes by +2.88 and −2.66 GPa, which is a bulk modulus of 139 GPa. Each 1% of volume changes a by 0.31% and c by 0.39%.", "The integral of the spin density's size, which is 1.67 μB per atom, changes by −1.77% when squeezed and by +1.69% when stretched, so d ln m/d ln V is 0.86.", "The remaining notes are on the crystal's structure and ground state.", "The crystal's relaxation began in space group Pm-3m with 5 atoms in the primitive cell, and didn't keep that symmetry."]}, "run_times": {"this_property": ["r²SCAN relaxation in a fixed cell, 5 runs (10 atoms, 9×9×9 k-mesh, spin-polarised, 1 step): 10 to 11 s each on 16 vCPUs (AMD EPYC), summing to 52 s."]}}